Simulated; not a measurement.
{"formula": "La12Si5Bi", "space_group": "Immm", "property": "plasma frequency and Fermi velocity", "method": {"name": "r²SCAN", "program": "The DFT code and BoltzTraP2 26.3.1", "known_error": "In our tests on 28 metals, its plasma frequencies missed the measured ones by 13% in the median and were mostly too high, most of all in the magnets Fe and FeSn, at 1.7 and 2.6 times the measured."}, "notes": ["BoltzTraP2 interpolated the bands from 163 irreducible k-points. The sums over the Fermi surface are at 300 K, without spin–orbit coupling. The plasma frequency is Drude's, unscreened. All electrons are taken to have one mean free path λ, which isn't calculated. Correlations that make electrons heavier are left out.", "These are the figures of the magnetic order that is given, and can change much with that order."], "caution": "The crystal's structure or ground state is in some doubt; see the notes after the results.", "values": {"plasma_frequency_eV": 1.43, "rms_fermi_velocity_1e5_m_per_s": 1.94, "resistivity_times_mean_free_path_1e-16_ohm_m2": 50.3, "lowest_plasma_frequency_eV": 1.32, "highest_plasma_frequency_eV": 1.59, "resistivity_times_mean_free_path_along_best_axis_1e-16_ohm_m2": 43.3, "resistivity_times_mean_free_path_along_worst_axis_1e-16_ohm_m2": 57.3, "spin_polarisation_of_current_percent": 6}, "structure": {"cell": {"a": 9.831, "b": 10.239, "c": 10.979}, "sites": [["La", "8l", 0, 0.2003, 0.2253], ["La", "8m", 0.2925, 0, 0.3165], ["La", "8n", 0.2667, 0.184, 0], ["Si", "2a", 0, 0, 0], ["Si", "4g", 0, 0.3823, 0], ["Si", "4j", 0.5, 0, 0.109], ["Bi", "2c", 0.5, 0.5, 0]], "relaxed_in": "r²SCAN", "starting_structure": "a calculated one from the Alexandria database"}, "ground_state": {"method": "r²SCAN", "program": "dft", "energy_above_hull_meV_per_atom": 29, "magnetic_order": "ferromagnetic", "kind_of_order_is_decided_in_this_method": false}, "notes_on_the_results": {"notes": ["The plasma frequency is 1.59 eV along b, 1.36 along c and 1.32 along a, with a root mean square of 1.43.", "The resistivity times λ is 43.3 × 10⁻¹⁶ Ω m² along b, 52.5 along c and 57.3 along a, with a harmonic mean of 50.3.", "The mean plasma frequency is 1.04 eV for the majority spin and 0.98 eV for the minority spin, which add in squares. In these sums the two spins have 0.38 and 0.26 states per eV and atom, with root-mean-square velocities of 1.83 and 2.09 × 10⁵ m/s. With one relaxation time, the current's spin polarisation is 6%, in favour of the majority spin.", "The remaining notes are on the crystal's structure and ground state.", "The magnetic order is undecided, since the lowest states are too close to rank with confidence. DFT often gives a metal weak moments that the real one lacks, so this one's may not be real."]}, "run_times": {"this_property": ["r²SCAN single point with band energies, 5 runs (18 atoms, 192 k-points, spin-polarised): from 86 s (bands at 74 k-points) to 2.9 min (bands at 320 k-points) on 16 vCPUs (AMD EPYC), summing to 10 min.", "BoltzTraP2, band interpolation and Boltzmann transport, 3 runs (18 atoms): from 5 s (22 bands, 30 irreducible k-points) to 8 s (23 bands, 163 irreducible k-points) on 4 vCPUs (Intel Xeon), summing to 20 s.", "Together these used 2.8 vCPU-hours."]}}